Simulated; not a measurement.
{"formula": "Ti3B4", "space_group": "Immm", "property": "thermal expansion", "method": {"name": "the quasi-harmonic approximation to first order (Grüneisen's relation), by finite displacements in r²SCAN", "program": "The DFT code for the forces and stresses, with our own scripts for the phonons and their sums", "known_error": "In our test of r²SCAN on 24 metals, mostly elements, the mean coefficient near 300 K was typically 10% from the measured one, and nine in ten were within 27%, while along an axis r²SCAN and PBEsol differed by up to 7 × 10⁻⁶/K in seven metals, and by 17 in a layered one."}, "notes": ["The phonons are frozen waves at 2 special wavevectors, in supercells of up to 28 atoms, with the crystal pulled and pushed by up to 0.8%.", "The modes and the stiffness are kept as at 0 K, so above 300 K a real crystal's coefficient usually rises further than these do.", "The full quasi-harmonic approximation, which lets the crystal soften as it swells and here, as a simplification, takes each frequency as a straight line in the strain, is no surer than the first order.", "The middle third of the modes may mix unlike ones, so its mean frequency may be that of none of them.", "In our test, a finer set of wavevectors typically moved the Grüneisen parameter of a group of modes by under 0.1, but by up to 0.4, and its mean frequency by up to 6%.", "The listed modes are at the volume of 0 K, and their Grüneisen parameters are for pressure from all sides. A single mode's is less sure than a group's, above all at a low frequency.", "In a metal the axes are much less sure than their mean.", "Left out are defects, melting and other changes of phase, and any anharmonicity beyond the modes' shift with strain.", "A mean coefficient is over the directions, and at one temperature unless a range is named. The bulk moduli are Reuss's bound. Those at 0 and 300 K are the static lattice's at those temperatures' volumes, so they have only the softening that comes from swelling. The modes are grouped by frequency, and their Grüneisen parameters are weighted by heat capacity. Those, the thermal pressures and any compliances are at the volume of 0 K with zero-point motion, and the mean coefficient is the thermal pressure over three times the modulus there.", "Wavevectors q are in the reciprocal axes of the conventional cell."], "structure": {"cell": {"a": 3.033, "b": 3.256, "c": 13.721}, "sites": [["Ti", "2a", 0, 0, 0], ["Ti", "4j", 0.5, 0, 0.1852], ["B", "4i", 0, 0, 0.4357], ["B", "4j", 0.5, 0, 0.3683]], "relaxed_in": "r²SCAN", "starting_structure": "a calculated one from the Materials Project"}, "values": {"mean_linear_expansion_at_300_K_1e-6_per_K": 5.6, "expansion_by_axis_at_300_K_1e-6_per_K": {"a": 4.9, "b": 6.4, "c": 5.3}, "thermal_pressure_by_axis_at_300_K_MPa_per_K": {"a": 3.8, "b": 3.8, "c": 3.7}, "compliances_at_0_K_per_TPa": {"S11": 1.76, "S22": 2.57, "S33": 2.06, "S12": -0.36, "S13": -0.09, "S23": -0.52}, "mean_linear_expansion_by_temperature_1e-6_per_K": {"100 K": 1.2, "200 K": 3.9, "300 K": 5.6, "400 K": 6.5, "500 K": 7.1, "700 K": 7.7, "1000 K": 8.1, "1300 K": 8.3}, "mean_linear_expansion_from_300_to_1000_K_1e-6_per_K": 7.4, "fully_quasi_harmonic_expansion_at_300_K_1e-6_per_K": 5.7, "electrons_part_of_expansion_1e-6_per_K": 0.1, "mean_gruneisen_parameter_at_300_K": 1.32, "mean_frequency_by_third_of_the_modes_cm-1": {"lowest": 273, "middle": 465, "highest": 693}, "gruneisen_parameter_by_third_of_the_modes": {"lowest": 1.4, "middle": 1.4, "highest": 1.2}, "part_of_mean_expansion_by_third_of_the_modes_1e-6_per_K": {"lowest": 2.5, "middle": 1.9, "highest": 1.1}, "thermal_pressure_at_300_K_MPa_per_K": 3.7, "zero_point_swelling_percent_of_volume": 0.83, "volume_at_300_K_Å3_per_atom": 9.78, "density_at_300_K_g_per_cm3": 4.53, "static_bulk_modulus_GPa": 231, "bulk_modulus_at_0_K_GPa": 225, "bulk_modulus_at_300_K_GPa": 223, "heat_capacity_at_constant_pressure_at_300_K_J_per_K_mol_atoms": 16.7, "specific_heat_at_300_K_J_per_g_K": 0.627, "electrons_part_of_heat_capacity_J_per_K_mol_atoms": 0.2, "calculated_wavevectors": [{"at": "q = (1/4, 0, 3/4)", "percent_of_zone": 50.0, "modes_as_cm-1_and_gruneisen_parameter": [[202, 1.25], [214, 1.33], [244, 1.15], [250, 1.37], [277, 1.48], [305, 1.56], [311, 1.29], [320, 1.57], [334, 1.49], [484, 1.39], [502, 1.23], [525, 1.52], [534, 1.41], [546, 1.18], [560, 1.07], [581, 1.37], [587, 0.86], [677, 1.23], [775, 1.28], [810, 1.24], [825, 1.41]]}, {"at": "q = (1/4, 1/2, 1/4)", "percent_of_zone": 50.0, "modes_as_cm-1_and_gruneisen_parameter": [[260, 1.09], [276, 1.18], [284, 1.69], [288, 1.44], [294, 1.47], [302, 1.47], [309, 1.38], [311, 1.31], [315, 1.55], [469, 1.48], [499, 1.24], [551, 1.42], [559, 1.3], [579, 1.36], [581, 0.83], [594, 1.05], [617, 0.9], [676, 1.23], [775, 1.27], [811, 1.23], [820, 1.43]]}]}, "measured": ["Measured: density 4.56 g/cm³ (orthorhombic, theoretical density).", "Measured: density 4.558 g/cm³ (X-ray density)."], "ground_state": {"method": "r²SCAN", "program": "dft", "energy_above_hull_meV_per_atom": 0, "magnetic_order": "none"}, "notes_on_the_results": {"notes": ["The wavevectors were chosen by the learned potentials PET-OMAD and PET-MAD, which give 6.6 and 6.8 × 10⁻⁶/K for the mean coefficient at 300 K, on structures that the potentials relaxed and DFT didn't. In our tests such a set typically missed a denser one's mean coefficient by 1%, and one time in ten by 4%, and an axis by three times as much.", "No mode at these wavevectors has a negative Grüneisen parameter.", "In DFT the crystal has no imaginary mode at the wavevectors that were calculated for these numbers, near the volume that zero-point motion gives it. The electrons are smeared by 0.25 eV, which can hide an instability that comes from states near the Fermi level. The crystal is stable throughout the zone in the learned potentials PET-OMAD, PET-MAD and PET-OMat, on structures that the potentials relaxed and DFT didn't.", "A separate calculation of its harmonic spectrum, by frozen waves, found no imaginary mode at its own wavevectors."]}, "run_times": {"this_property": ["The learned potential PET-OMAD, relaxation, and quasi-harmonic phonons in supercells (7-atom unit cell): 2.1 min on 4 vCPUs (AMD EPYC).", "The learned potential PET-MAD, relaxation, and quasi-harmonic phonons in supercells (7-atom unit cell): 2.6 min on 4 vCPUs (AMD EPYC).", "The learned potential PET-OMat, relaxation, and quasi-harmonic phonons in supercells (7-atom unit cell): 2.1 min on 4 vCPUs (AMD EPYC).", "r²SCAN single point, 22 runs (7 atoms, 1,280 k-points): from 14 s to 35 s (both of those: 534 eV cutoff) on 4 vCPUs (Intel Xeon), summing to 8.5 min.", "r²SCAN single point, 108 runs (28 atoms): from 23 s (112 k-points) to 82 s (120 k-points, 533 eV cutoff) on 16 vCPUs (Intel Xeon), summing to 73 min.", "Together these used 21 vCPU-hours."]}}